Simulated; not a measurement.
{"formula": "KNaSe3", "space_group": "Cmc2_1", "property": "effective masses", "method": {"name": "r²SCAN+rVV10 without spin–orbit coupling or phonons, as the bare bands' conductivity masses, averaged over each edge's carriers at 300 K", "program": "The DFT code and BoltzTraP2 26.3.1", "known_error": "In our tests against HSE06 with spin–orbit coupling, r²SCAN's mean masses were 8% off for the electrons of 12 semiconductors and 13% off for the holes of nine, which were mostly too light."}, "notes": ["A carrier's mass is the harmonic mean over directions.", "The distance to the next band is the least at one k-point, among the states within 0.1 eV of the edge.", "Values are capped at 50 mₑ. A heavier mass is only rough, and the interpolation's noise can make it far too light.", "Coordinates of k are in the reciprocal axes of the conventional cell."], "caution": "The crystal's structure or ground state is in some doubt; see the notes after the results.", "structure": {"cell": {"a": 7.593, "b": 9.609, "c": 7.421}, "sites": [["K", "4a", 0, 0.0769, 0], ["Na", "4a", 0, 0.3975, 0.2177], ["Se", "4a", 0, 0.2962, 0.6442], ["Se", "8b", 0.2422, 0.3368, 0.8442]], "relaxed_in": "r²SCAN+rVV10", "starting_structure": "a calculated one, made by putting other elements into a structure from the Materials Project or the Crystallography Open Database and relaxing it with the learned potential PET-OMat"}, "values": {"electron_mass_mₑ": 0.58, "electron_masses_by_direction_mₑ": {"along a": 0.26, "along c": 0.74, "along b": "over 50"}, "electron_density_of_states_mass_mₑ": 1.9, "effective_density_of_conduction_states_at_300_K_per_cm3": 6.5e+19, "conduction_bottom_at": "zone-boundary point k = (0, 1, 0)", "distance_to_the_next_conduction_band_eV": 0.6, "hole_mass_mₑ": 1.7, "hole_masses_by_direction_mₑ": {"along a": 1.1, "along c": 1.2, "along b": 14}, "hole_density_of_states_mass_mₑ": 4.4, "effective_density_of_valence_states_at_300_K_per_cm3": 2.3e+20, "valence_top_at": "near k = (0.6, 0.04, 0)", "distance_to_the_next_valence_band_eV": 0.11}, "ground_state": {"method": "r²SCAN+rVV10", "program": "dft", "energy_above_hull_meV_per_atom": 21, "magnetic_order": "none"}, "notes_on_the_results": {"notes": ["Electrons, whose edge lies at the zone-boundary point k = (0, 1, 0): 0.26 mₑ along a, 0.74 along c and 50 along b, with a harmonic mean of 0.58. Their density-of-states mass, with all bands and valleys, is 1.89 mₑ. At the edge's own wavevector, the next band lies 0.62 eV higher. Among the states within 0.1 eV of the edge, that vertical distance falls to about 0.60 eV.", "The valence band comes within 0.02 eV of its top at the zone-boundary point k = (0.5, 0.5, 0) too.", "The remaining notes are on the crystal's structure and ground state.", "The crystal's relaxation moved far from the starting structure.", "At its size, the gap in r²SCAN+rVV10 is typically 20 to 40% too narrow, by our tests, and can be under half the real one."]}, "run_times": {"this_property": ["r²SCAN+rVV10 single point with band energies, 2 runs (10 atoms, 36 k-points): 5 s (bands at 2 k-points) and 22 s (bands at 42 k-points) on 4 vCPUs.", "r²SCAN+rVV10 single point with band energies, 5 runs (10 atoms, 36 k-points): from 8 s (bands at 252 k-points) to 37 s (bands at 260 k-points) on 16 vCPUs, summing to 80 s.", "BoltzTraP2, band interpolation and Boltzmann transport (10 atoms, 4 bands, 768 irreducible k-points): 18 s on 4 vCPUs (Intel Xeon).", "Together these used 24 vCPU-minutes."]}}